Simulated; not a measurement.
{"material": "amorphous Ge₃₀As₅Se₆₅", "nominal_atomic_percent": {"As": 5.0, "Ge": 30.0, "Se": 65.0}, "how_its_cells_were_made": "A learned potential (a NEP) cooled 6 melts of about 100 atoms (starting temperature 1200 K) at 0.7 K/ps, under 0.3 GPa, and another, PET-MAD, annealed them. VASP, in r²SCAN+rVV10 without spin, then relaxed each glass's atoms and volume at 0 K. The melts were cooled under a load, which was chosen to bring six trial glasses near their measured densities. So fast a quench leaves more disorder than a real glass has, and the composition may really crystallise or unmix.", "cell": "Number 5 of 6. One cell's values scatter about the glass's.", "atoms_in_the_cell": {"As": 4, "Ge": 30, "Se": 64}, "structure": {"method": "A learned potential's quench, last relaxed in r²SCAN+rVV10 by our DFT code.", "cubic_cell_side_angstrom": 14.395, "positions_angstrom": {"As": [[13.72, 13.5, 6.85], [5.09, 10.23, 11.95], [1.25, 8.69, 4.67], [1.75, 8.41, 10.75]], "Ge": [[11.16, 3.36, 1.65], [9.42, 11.94, 1.8], [7.48, 3.31, 2.65], [2.33, 3.62, 10.37], [7.91, 12.53, 4.73], [5.37, 5.17, 4.89], [9.81, 0.24, 9.62], [3.13, 13.49, 7.31], [13.35, 0.61, 2.06], [6.15, 3.0, 14.28], [12.22, 2.36, 7.91], [1.68, 14.27, 0.86], [9.71, 8.35, 7.73], [1.09, 11.24, 9.39], [10.46, 10.08, 4.35], [12.76, 8.07, 6.13], [5.31, 7.15, 2.16], [0.81, 5.45, 12.08], [7.16, 10.67, 13.31], [12.19, 6.4, 13.92], [3.66, 1.2, 12.56], [6.95, 9.29, 9.56], [9.1, 11.98, 12.17], [10.45, 8.93, 13.67], [13.44, 3.01, 4.54], [7.26, 0.85, 11.72], [7.02, 6.57, 7.06], [4.26, 11.79, 1.42], [2.7, 9.12, 1.43], [1.71, 2.44, 7.0]], "Se": [[8.6, 12.04, 6.94], [4.96, 12.09, 6.73], [9.86, 12.26, 9.92], [5.93, 2.9, 4.37], [5.05, 5.24, 7.24], [2.57, 11.0, 14.34], [1.41, 12.97, 5.78], [3.66, 13.98, 2.13], [10.86, 7.76, 4.67], [9.22, 9.2, 10.12], [10.98, 1.64, 11.18], [1.41, 2.84, 4.72], [1.83, 14.13, 12.88], [10.79, 4.46, 13.98], [3.83, 1.36, 6.99], [11.23, 7.4, 12.0], [3.16, 5.46, 11.61], [0.6, 8.56, 2.35], [2.58, 13.09, 9.57], [10.79, 11.47, 6.29], [0.42, 3.14, 11.7], [7.15, 3.17, 12.15], [13.38, 12.04, 8.7], [6.57, 12.05, 0.82], [12.09, 7.88, 8.33], [9.65, 3.78, 3.44], [7.3, 6.53, 4.67], [3.64, 5.93, 3.5], [0.02, 1.11, 8.21], [0.17, 6.19, 14.21], [5.44, 14.04, 12.62], [3.84, 1.84, 10.29], [2.03, 9.27, 8.48], [4.11, 10.09, 3.11], [8.87, 5.99, 8.28], [1.67, 4.44, 8.22], [11.64, 11.03, 2.58], [7.29, 1.42, 1.24], [14.36, 6.82, 10.35], [6.79, 5.01, 1.05], [11.52, 3.5, 9.81], [9.16, 13.94, 3.42], [13.11, 4.36, 2.62], [14.25, 12.89, 1.51], [5.66, 8.05, 11.14], [8.18, 10.37, 3.58], [11.1, 11.18, 13.23], [12.58, 0.84, 4.32], [10.74, 0.58, 7.42], [8.17, 8.75, 14.28], [3.78, 2.85, 14.25], [5.99, 11.42, 10.04], [0.52, 10.39, 11.5], [6.35, 8.85, 7.33], [5.64, 13.22, 4.74], [12.34, 4.1, 6.33], [13.87, 10.09, 5.59], [9.07, 14.26, 12.96], [0.78, 2.0, 1.43], [11.67, 8.06, 1.12], [3.78, 7.44, 0.19], [7.52, 0.88, 9.38], [11.37, 1.1, 0.86], [0.19, 6.67, 5.5]]}}, "density": {"method": "The volume that VASP's r²SCAN+rVV10 gave after the learned potential's quench.", "known_error": "It was about 4% under the measured density in 32 chalcogenide glasses and films.", "g_per_cm3": 4.19}, "thermal_conductivity": {"method": "Calculated by the harmonic theory of Allen and Feldman, in r²SCAN+rVV10 without spin, by our plane-wave PAW DFT code. That relaxed the cell's atoms again at its volume, to 0.003 eV/Å, and found its force constants by perturbation theory, at 300 eV and Γ. They were interpolated to 4×4×4 wavevectors, with the long-ranged forces of the Born charges. A mode's diffusivity sums its couplings to the others by the heat flux, and we gave that sum's delta function a Gaussian's standard deviation of 0.41 meV, which is four spacings of the lower half of the modes. The modes have Bose–Einstein statistics, and the structure is frozen at every temperature. Anharmonicity, the long free paths of sound waves, any electrons' heat and a film's interfaces are left out.", "known_error": "It usually reads low, and it failed its check on changes. For about 35 chalcogenide glasses and films at room temperature, it gave a median of about 0.75 of the measured value, and 0.6 to 1.15 for eight in ten. Most bulk selenides read about 0.7, as did Ge₂Sb₂Te₅, the best-measured film, while one laboratory's films and two Te-rich glasses mostly read high. It followed the changes among bulk Ge–Ga–Se glasses, but among like tellurides it did worse than assuming none. Other temperatures are unchecked, and many such glasses soften or crystallise below 600 K.", "at_300_k_w_per_m_k": 0.149, "along_x_y_and_z_at_300_k_w_per_m_k": [0.161, 0.137, 0.149], "by_temperature_w_per_m_k": {"100 K": 0.131, "150 K": 0.14, "200 K": 0.145, "250 K": 0.147, "300 K": 0.149, "400 K": 0.15, "500 K": 0.151, "600 K": 0.152}}, "dielectric_response": {"method": "Perturbation theory in r²SCAN+rVV10 by our DFT code, on one shifted k-point, with the ions' part from the harmonic modes at Γ. One soft mode can dominate that part in a cell.", "known_error": "These weren't checked against measurements, and defect levels in a quenched cell's gap can inflate them. In 99 chalcogenide cells the electronic constant was a median 6% above that of a method in VASP, and the static one 9%.", "electronic_dielectric_constant": 6.4, "static_dielectric_constant": 9.17, "mean_born_charges_e": {"As": 1.64, "Ge": 2.35, "Se": -1.2}}, "run_times": ["r²SCAN+rVV10 relaxation, perturbation theory with a field and Allen–Feldman sums in our DFT code (98 atoms): 979 s on 16 vCPUs (AMD EPYC)."]}